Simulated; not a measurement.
{"material": "amorphous Si₀.₈Ti₀.₂O₁.₂₂N₀.₅₂ on 4H-SiC", "family": "amorphous insulators on GaN and silicon carbide", "design": {"channel": "4H-SiC", "host": "Si", "guest": "Ti", "share": 0.2, "nitrogen": 0.3}, "what": "one cell of amorphous Si₀.₈Ti₀.₂O₁.₂₂N₀.₅₂", "formula": "Ti9N24O54Si36", "method": "Quenched from the melt with the learned potential PET-MAD, which also gave the vibrations, and relaxed with its cell in r²SCAN (our DFT code). The gap with vibrations is from one snapshot, so its difference from the gap at rest is noisy. A gap is at Γ. It passes over one filled level for every 20 anions, and up to as many empty ones that are spread over fewer than ten atoms. The optical permittivity is from r²SCAN in VASP.", "check_against_measurements": {"summary": "Barriers for holes were compared with 18 photoemission values from three groups, mostly of simple oxides on GaN. A change of insulator within one group's values was 0.63 eV off, against 1.03 eV for predicting no change, but among the metal oxides alone it was hardly better than predicting no change. Barriers for electrons failed the same check (1.6 eV off, no better than no change), and oxynitrides, the interface's own dipole and the other properties are unchecked.", "properties": {"barrier for holes": {"bar": "missed, with an error in a change of 0.63 eV, where 0.5 was allowed and predicting no change gives 1.03", "least_change_taken_as_resolved": "0.65 eV"}}, "failed": {"barrier for electrons": "an error in a change of 1.63 eV, against a bar of 0.50 and 1.60 for predicting no change"}}, "known_limit": "Against 12 measured cases on GaN and SiC, ten of this method's conduction edges were within about 0.8 eV, as often high as low. MgO's was about 3 eV too low, and that of an oxide of Al and Ti 1.5 eV too high. So a change in the barrier for electrons between insulators was no better than predicting none.", "caveats": ["By our own rule, a cell is partly crystallised if its cations' strongest Bragg peak is over half a perfect crystal's. Glassy ones have 0.15 to 0.4 of it, and some lie between.", "The hybrid's gaps of these glasses can miss those of real films by about 2 eV either way. Silica's is 9.9 eV against a measured 8.9 (Afanas'ev and Stesmans, 2000), and MgO's barriers on GaN are 2.3 eV for holes and 0.1 for electrons, against a measured 1.2 and 2.8 (Supardan and colleagues, 2019)."], "quench_ps": 13.8, "partly_crystallised": false, "density_g_cm3": 2.511, "optical_permittivity_zz": 3.002, "gap_ev": {"r2scan": 3.453, "hse06": 4.605, "dielectric_dependent_pbe0": 6.166, "dielectric_dependent_pbe0_with_vibrations": 5.588}, "cations": {"Si": {"anions_around": 3.972, "median_bond_angstrom": 1.653}, "Ti": {"anions_around": 4.778, "median_bond_angstrom": 1.915}}, "largest_force_left_ev_angstrom": 0.057, "structure_from_learned_potential": {"lattice_angstrom": [[12.037, 0.0, 0.0], [0.0, 12.037, 0.0], [0.0, 0.0, 12.037]], "sites_fractional": [["Si", 0.7445, 0.5324, 0.9051], ["O", 0.799, 0.4974, 0.7866], ["O", 0.2306, 0.349, 0.3032], ["N", 0.3203, 0.9791, 0.4845], ["Si", 0.9483, 0.5843, 0.0115], ["Si", 0.2738, 0.8995, 0.0453], ["O", 0.716, 0.913, 0.741], ["Ti", 0.599, 0.0564, 0.2304], ["Si", 0.3411, 0.0703, 0.1853], ["Si", 0.1397, 0.2506, 0.331], ["Ti", 0.4552, 0.6499, 0.3173], ["O", 0.9255, 0.4992, 0.4213], ["O", 0.8961, 0.6312, 0.6392], ["O", 0.6868, 0.8048, 0.5224], ["O", 0.1216, 0.1546, 0.2397], ["Si", 0.6466, 0.4615, 0.2598], ["Si", 0.6856, 0.9202, 0.03], ["N", 0.9959, 0.7175, 0.9892], ["Si", 0.131, 0.719, 0.0191], ["Si", 0.1576, 0.705, 0.5733], ["N", 0.4769, 0.9879, 0.7919], ["Ti", 0.8661, 0.9865, 0.2257], ["O", 0.3292, 0.1842, 0.1065], ["N", 0.1345, 0.7087, 0.1658], ["N", 0.3414, 0.7923, 0.113], ["O", 0.7443, 0.6225, 0.4383], ["O", 0.6617, 0.1871, 0.286], ["O", 0.6472, 0.3818, 0.1521], ["O", 0.2827, 0.0002, 0.718], ["N", 0.8202, 0.6276, 0.968], ["O", 0.1699, 0.8248, 0.5125], ["N", 0.5082, 0.6594, 0.4819], ["N", 0.1892, 0.4178, 0.1041], ["Si", 0.1148, 0.2661, 0.5645], ["O", 0.5216, 0.764, 0.2417], ["O", 0.6207, 0.3901, 0.3707], ["O", 0.7696, 0.5198, 0.2599], ["N", 0.3587, 0.9744, 0.9557], ["O", 0.9187, 0.8423, 0.5898], ["Si", 0.2547, 0.2939, 0.7899], ["Si", 0.4698, 0.8468, 0.148], ["N", 0.3077, 0.7725, 0.3397], ["N", 0.1754, 0.1898, 0.4566], ["Ti", 0.9171, 0.344, 0.5059], ["Si", 0.6758, 0.2688, 0.3904], ["Si", 0.7523, 0.3341, 0.0824], ["O", 0.9839, 0.2269, 0.5777], ["Si", 0.8077, 0.5356, 0.6603], ["Si", 0.4148, 0.6748, 0.5923], ["Ti", 0.6387, 0.0238, 0.7501], ["O", 0.4925, 0.2177, 0.6901], ["O", 0.9307, 0.6733, 0.3063], ["O", 0.818, 0.4233, 0.5928], ["N", 0.3226, 0.5786, 0.2411], ["O", 0.4515, 0.3817, 0.5536], ["Si", 0.0653, 0.5076, 0.4375], ["O", 0.8585, 0.3224, 0.1657], ["O", 0.344, 0.3846, 0.745], ["Si", 0.1525, 0.4716, 0.9758], ["Si", 0.4459, 0.4358, 0.6781], ["O", 0.1109, 0.1581, 0.0325], ["N", 0.4524, 0.9815, 0.1914], ["O", 0.3277, 0.1218, 0.3108], ["O", 0.897, 0.7782, 0.8], ["Si", 0.6463, 0.6785, 0.5115], ["Si", 0.4999, 0.9487, 0.9312], ["O", 0.5503, 0.0152, 0.598], ["Si", 0.1061, 0.0686, 0.136], ["Si", 0.4866, 0.2501, 0.5585], ["N", 0.5774, 0.4197, 0.735], ["O", 0.1812, 0.2586, 0.682], ["N", 0.0832, 0.3967, 0.5173], ["O", 0.4173, 0.806, 0.6284], ["Ti", 0.6043, 0.2679, 0.778], ["O", 0.1794, 0.8357, 0.9727], ["Ti", 0.8082, 0.897, 0.5014], ["O", 0.3073, 0.1769, 0.8454], ["Si", 0.6236, 0.0645, 0.4942], ["Si", 0.2705, 0.8618, 0.4328], ["N", 0.7201, 0.9727, 0.157], ["O", 0.0851, 0.7298, 0.6851], ["O", 0.5871, 0.0078, 0.3803], ["O", 0.0105, 0.3002, 0.3302], ["O", 0.9974, 0.9879, 0.1427], ["Si", 0.0366, 0.6248, 0.2308], ["O", 0.0835, 0.6234, 0.501], ["Si", 0.2223, 0.4695, 0.235], ["Si", 0.8889, 0.2591, 0.2821], ["O", 0.7383, 0.2141, 0.0242], ["Si", 0.2704, 0.7134, 0.2153], ["N", 0.1991, 0.3575, 0.9023], ["Si", 0.5865, 0.5582, 0.7422], ["O", 0.7558, 0.4207, 0.9778], ["O", 0.8842, 0.1266, 0.2638], ["N", 0.2256, 0.992, 0.1421], ["O", 0.5515, 0.239, 0.9149], ["Si", 0.6174, 0.1579, 0.0002], ["O", 0.9655, 0.5541, 0.1402], ["O", 0.3847, 0.1783, 0.5167], ["Si", 0.2972, 0.1132, 0.4409], ["O", 0.6282, 0.5933, 0.8651], ["O", 0.552, 0.1493, 0.1134], ["O", 0.6786, 0.6047, 0.6399], ["N", 0.4564, 0.5822, 0.6919], ["Ti", 0.4051, 0.9549, 0.6334], ["N", 0.6303, 0.0258, 0.9398], ["O", 0.7518, 0.0343, 0.5273], ["N", 0.1112, 0.5306, 0.3058], ["Si", 0.3447, 0.0456, 0.8297], ["O", 0.7931, 0.854, 0.9795], ["O", 0.8563, 0.9091, 0.3587], ["Si", 0.9502, 0.7492, 0.6812], ["O", 0.7087, 0.168, 0.7514], ["O", 0.1912, 0.6048, 0.9693], ["O", 0.0173, 0.4868, 0.9478], ["Si", 0.8729, 0.7573, 0.9303], ["O", 0.5511, 0.5521, 0.2596], ["Ti", 0.22, 0.2666, 0.0388], ["Si", 0.8408, 0.5827, 0.3536], ["N", 0.5542, 0.8531, 0.0262], ["O", 0.2816, 0.6495, 0.5798], ["N", 0.607, 0.2083, 0.4981], ["N", 0.8148, 0.2891, 0.3978]]}, "structure_after_r2scan": {"lattice_angstrom": [[12.03, 0.154, 0.003], [0.154, 11.912, 0.15], [0.003, 0.15, 12.195]], "sites_fractional": [["Si", 0.7464, 0.5341, 0.9009], ["O", 0.7991, 0.4913, 0.7858], ["O", 0.2273, 0.3462, 0.3005], ["N", 0.3202, 0.9731, 0.4858], ["Si", 0.9492, 0.5892, 0.0054], ["Si", 0.2738, 0.9042, 0.0481], ["O", 0.7075, 0.8987, 0.7536], ["Ti", 0.6, 0.0535, 0.2334], ["Si", 0.3427, 0.0716, 0.1913], ["Si", 0.1386, 0.249, 0.3354], ["Ti", 0.4523, 0.6491, 0.3196], ["O", 0.9226, 0.5003, 0.4175], ["O", 0.8961, 0.6301, 0.6443], ["O", 0.6875, 0.8035, 0.5221], ["O", 0.1207, 0.1453, 0.255], ["Si", 0.6432, 0.4595, 0.2578], ["Si", 0.6854, 0.9206, 0.0329], ["N", 0.9945, 0.7245, 0.9857], ["Si", 0.1285, 0.7273, 0.019], ["Si", 0.1544, 0.7053, 0.5649], ["N", 0.4788, 0.9873, 0.7965], ["Ti", 0.8691, 0.9854, 0.2238], ["O", 0.3306, 0.1883, 0.1132], ["N", 0.1305, 0.7122, 0.1635], ["N", 0.3416, 0.7936, 0.1153], ["O", 0.7405, 0.6234, 0.4329], ["O", 0.6634, 0.182, 0.2889], ["O", 0.646, 0.3817, 0.1516], ["O", 0.2853, 0.0029, 0.719], ["N", 0.8225, 0.6324, 0.9543], ["O", 0.1605, 0.8269, 0.5018], ["N", 0.5067, 0.6616, 0.4803], ["N", 0.1918, 0.4235, 0.103], ["Si", 0.1182, 0.2684, 0.5677], ["O", 0.522, 0.7625, 0.2464], ["O", 0.6181, 0.3865, 0.3681], ["O", 0.7645, 0.5193, 0.258], ["N", 0.3583, 0.9751, 0.9566], ["O", 0.9196, 0.8403, 0.5834], ["Si", 0.2557, 0.298, 0.7924], ["Si", 0.4704, 0.8453, 0.1504], ["N", 0.3035, 0.7743, 0.3362], ["N", 0.18, 0.1917, 0.4615], ["Ti", 0.9178, 0.3425, 0.5035], ["Si", 0.6752, 0.2637, 0.391], ["Si", 0.7528, 0.335, 0.0836], ["O", 0.9885, 0.2276, 0.5803], ["Si", 0.8091, 0.5333, 0.6611], ["Si", 0.4137, 0.6756, 0.5897], ["Ti", 0.6376, 0.0179, 0.7522], ["O", 0.4974, 0.212, 0.6926], ["O", 0.9224, 0.6742, 0.2967], ["O", 0.8213, 0.4235, 0.5916], ["N", 0.3182, 0.5791, 0.2452], ["O", 0.4491, 0.3768, 0.5542], ["Si", 0.0622, 0.5096, 0.4322], ["O", 0.8584, 0.3213, 0.1673], ["O", 0.3468, 0.3846, 0.745], ["Si", 0.1566, 0.4794, 0.9744], ["Si", 0.4477, 0.4331, 0.6757], ["O", 0.1097, 0.1713, 0.0478], ["N", 0.4542, 0.9805, 0.1947], ["O", 0.3328, 0.122, 0.316], ["O", 0.9032, 0.7873, 0.7946], ["Si", 0.6447, 0.6785, 0.5087], ["Si", 0.5006, 0.9508, 0.9353], ["O", 0.5527, 0.0075, 0.6003], ["Si", 0.1075, 0.0726, 0.1446], ["Si", 0.4874, 0.2437, 0.5618], ["N", 0.5805, 0.4156, 0.7294], ["O", 0.1811, 0.2662, 0.6859], ["N", 0.0818, 0.3967, 0.5126], ["O", 0.4166, 0.805, 0.6317], ["Ti", 0.6068, 0.2637, 0.7795], ["O", 0.1762, 0.8471, 0.9783], ["Ti", 0.8094, 0.8912, 0.4928], ["O", 0.3077, 0.1774, 0.8455], ["Si", 0.6239, 0.0564, 0.4953], ["Si", 0.2659, 0.8619, 0.4288], ["N", 0.7219, 0.9712, 0.1581], ["O", 0.0865, 0.7258, 0.6785], ["O", 0.5906, 0.0002, 0.3829], ["O", 0.0083, 0.2988, 0.3324], ["O", 0.0015, 0.9895, 0.1447], ["Si", 0.0313, 0.6267, 0.2244], ["O", 0.081, 0.6252, 0.494], ["Si", 0.2207, 0.4706, 0.234], ["Si", 0.8879, 0.2576, 0.2844], ["O", 0.738, 0.2155, 0.0261], ["Si", 0.266, 0.7151, 0.2152], ["N", 0.205, 0.3634, 0.9049], ["Si", 0.5864, 0.555, 0.7381], ["O", 0.7601, 0.4263, 0.9823], ["O", 0.8847, 0.1241, 0.2669], ["N", 0.2289, 0.9955, 0.1463], ["O", 0.5521, 0.2437, 0.9162], ["Si", 0.6175, 0.1602, 0.0032], ["O", 0.9638, 0.5575, 0.1334], ["O", 0.3876, 0.1662, 0.5263], ["Si", 0.3004, 0.1112, 0.4446], ["O", 0.6269, 0.5912, 0.8584], ["O", 0.5544, 0.1502, 0.1165], ["O", 0.6788, 0.6031, 0.6367], ["N", 0.456, 0.5798, 0.6874], ["Ti", 0.4045, 0.955, 0.6321], ["N", 0.628, 0.0282, 0.944], ["O", 0.754, 0.0278, 0.5272], ["N", 0.1058, 0.5302, 0.301], ["Si", 0.3461, 0.0451, 0.8296], ["O", 0.794, 0.8593, 0.9773], ["O", 0.8603, 0.9037, 0.3529], ["Si", 0.9514, 0.7486, 0.6786], ["O", 0.7112, 0.1606, 0.7552], ["O", 0.1927, 0.6137, 0.9691], ["O", 0.0221, 0.493, 0.9439], ["Si", 0.8734, 0.7646, 0.9224], ["O", 0.5446, 0.55, 0.2578], ["Ti", 0.2224, 0.2732, 0.0441], ["Si", 0.8355, 0.5829, 0.3477], ["N", 0.5558, 0.8528, 0.0312], ["O", 0.2815, 0.6533, 0.5706], ["N", 0.6056, 0.2017, 0.4973], ["N", 0.8138, 0.2863, 0.3988]]}, "run_times": ["r²SCAN and HSE06 on the channel's crystal in our DFT code (8 atoms): 8 s on 16 vCPUs (Intel Xeon).", "melt, quench and vibrations of the glass with PET-MAD, 6 runs (123 atoms): 1,747 to 1,955 s each on 4 vCPUs (AMD EPYC).", "r²SCAN relaxation of the glass in our DFT code, 6 runs (123 atoms): 165 to 798 s each on 16 vCPUs (Intel Xeon).", "levels of the glass in our DFT code, once with HSE06 and twice with dielectric-dependent PBE0, 6 runs (123 atoms): 426 to 1,666 s each on 16 vCPUs (Intel Xeon).", "melt and quench of the insulator on the channel with PET-MAD, 10 runs (288 atoms): 859 to 1,303 s each on 16 vCPUs (AMD EPYC, Intel Xeon).", "r²SCAN relaxation of the stack in our DFT code, 10 runs (384 atoms): 230 to 464 s each on 16 vCPUs (Intel Xeon)."]}